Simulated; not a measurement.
{"formula": "RbCuZrTe2S", "space_group": "Cmcm", "property": "electric field gradients and quadrupole couplings", "method": {"name": "r²SCAN+rVV10", "program": "dft", "known_error": "In our tests on 74 crystals, 83 quadrupole couplings of various elements lay typically 10% from the measured ones, and within 25% four times in five, though small ones can be far off."}, "notes": ["The gradients are for atoms at rest. Vzz is the tensor's principal value of largest size. A coupling is the size of eQVzz/h, for the isotope's tabulated quadrupole moment Q (Stone, IAEA, INDC(NDS)-0833, 2021).", "Spin–orbit coupling is left out, which can move the gradients at and beside Te. In our tests it moved some heavy elements' by next to nothing, and Bi's in Bi₂Se₃ by over half.", "The remaining notes are on the crystal's structure and ground state.", "r²SCAN+rVV10 puts Cu's and Ag's filled d levels too high, so such a compound's gap is typically 0.6 to 1.1 eV too narrow, and can close."], "caution": "Some of these results are doubtful; see the notes after them.", "values": {"sites": {"Rb": {"Vzz_1e21_V_per_m2": 3.73, "asymmetry": 0.12, "isotope": "87Rb", "quadrupole_coupling_size_MHz": 12.0, "highest_NQR_line_MHz": 6.04}, "Cu": {"Vzz_1e21_V_per_m2": 3.01, "asymmetry": 0.86, "Vzz_axis": "along c", "isotope": "63Cu", "quadrupole_coupling_size_MHz": 16.0, "highest_NQR_line_MHz": 8.94}, "Zr": {"Vzz_1e21_V_per_m2": -2.62, "asymmetry": 0.14, "isotope": "91Zr", "quadrupole_coupling_size_MHz": 11.2, "highest_NQR_line_MHz": 3.34}, "Te": {"Vzz_1e21_V_per_m2": 7.46, "asymmetry": 0.85}, "S": {"Vzz_1e21_V_per_m2": 3.49, "asymmetry": 0.96, "isotope": "33S", "quadrupole_coupling_size_MHz": 5.85, "highest_NQR_line_MHz": 3.35}}}, "structure": {"cell": {"a": 3.998, "b": 15.78, "c": 10.221}, "sites": [["Rb", "4c", 0, 0.2745, 0.25], ["Cu", "4c", 0, 0.5275, 0.25], ["Zr", "4a", 0, 0, 0], ["Te", "8f", 0, 0.3709, 0.5526], ["S", "4c", 0, 0.9516, 0.25]], "relaxed_in": "r²SCAN+rVV10", "starting_structure": "a calculated one from the Open Quantum Materials Database"}, "ground_state": {"method": "r²SCAN+rVV10", "program": "dft", "energy_above_hull_meV_per_atom": 19, "magnetic_order": "none"}, "notes_on_the_results": {"notes": ["By Löwdin's projections, Cu's d orbitals hold 9.76 electrons, and dxy + dx²−y² − (dxz + dyz)/2 − dz² is +0.04, with z along the axis of Vzz. These counts move charge from anions to cations, so they compare only between sites with like neighbours, and to about 0.03 electron. A positive imbalance makes Vzz more positive, but uneven p orbitals, which aren't counted, often outweigh it.", "At Rb, Zr, Te and S, a coarser mesh of k-points may change the gradient by up to a quarter, or by 0.04 × 10²¹ V/m² where it is small.", "Where the asymmetry is near 1, Vzz's sign and axis say little."]}, "run_times": {"this_property": ["r²SCAN+rVV10 single point with electric field gradients, 2 runs (12 atoms): 26 s (375 k-points) and 32 s (640 k-points) on 16 vCPUs (Intel Xeon).", "r²SCAN+rVV10 single point (12 atoms, 375 k-points): 39 s on 16 vCPUs (Intel Xeon).", "Together these used 26 vCPU-minutes."]}}